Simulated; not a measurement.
{"material": "Mg₀.₁₂₅Zn₀.₈₇₅O/ZnO on GaN(10−10)", "family": "junctions of wurtzite nitrides and oxides", "design": {"substrate": "GaN", "face": "10-10", "first": "Mg0.125Zn0.875O", "second": "ZnO"}, "junction": "Mg₀.₁₂₅Zn₀.₈₇₅O/ZnO on GaN(10−10)", "substrate": "GaN", "face": "10-10", "method": "VASP. Each layer is strained to the substrate's lattice and relaxed in r²SCAN+rVV10. Its band edges are HSE06's, plus the shift that spin–orbit coupling gives the valence edge in r²SCAN. A superlattice of the two, relaxed in r²SCAN, lines them up. An alloy's conduction edge is the centre of its lowest unfolded valley.", "check_against_measurements": {"summary": "Against ten measured wurtzite junctions, all with GaN or ZnO as one side, changes in the barrier for holes were worse than predicting none. That comes from ScAlN on GaN, which missed a second-hand value (Jin et al., 2020, as quoted by Lonergan et al., 2026) by 0.79 eV. Our DFT code gives the same barrier within 0.01, and the cause is unchecked. Scandium was left out of these rules after that was seen. The other nine missed by 0.07 on average, where their measured barriers average only 0.11 and none is over 0.25, so they miss the bar too. Of four barriers for electrons, two came out at about half the measured value, and one at over twice it. Larger barriers are unchecked, and the gaps weren't scored.", "properties": {"barrier for electrons": {"bar": "missed, with only four measured junctions against the six needed, which were 0.18 eV off on barriers that average 0.33", "least_change_taken_as_resolved": "0.35 eV"}, "barrier for holes": {"bar": "missed, with an error in a change of 0.25 eV, or 0.09 without one junction with scandium, where predicting no change has 0.17 and the bar is half of that", "least_change_taken_as_resolved": "0.35 eV"}}, "failed": {"barrier for holes, counting one junction with scandium, which was then left out of the family": "an error in a change of 0.25 eV, against a bar of 0.09 and 0.17 for predicting no change"}}, "limits": "The atoms are at rest and the interfaces abrupt. Each layer is taken as coherent and uniform, whether or not it could be grown so. This method's gaps are mostly too small, by up to about 0.3 eV in cubic III–V compounds, 0.5 in cubic II–VI ones and 0.9 in ZnO, so it can close a narrow gap that is really open. An alloy's small cell can split its top valence bands without any strain, which lifts its valence edge. The small cell also mixes the valleys, so the conduction edge can lie 0.3 eV above the cell's lowest level, and is then uncertain by about 0.1.", "definition": "A barrier is the step in energy that a carrier meets in passing from the first layer into the second, as the mean of the superlattice's two interfaces. For electrons it is the second layer's conduction edge less the first's, and for holes the first layer's valence edge less the second's.", "barriers_eV": {"HSE06": {"electrons": -0.166, "holes": -0.102}, "HSE06 with spin–orbit coupling": {"electrons": -0.166, "holes": -0.101}}, "alignment_as_calculated": "of type I, with both carriers in the second layer, though its smaller barrier is near enough to zero for the method's error to change the type", "first_layer": {"material": "Mg0.125Zn0.875O", "cell": "one special quasirandom structure of 32 atoms", "unstrained_a_by_Vegards_law_A": 3.229, "mean_strain_in_plane_percent": -1.03, "strain_along_growth_axis_percent": 1.27, "mean_tensile_stress_in_plane_GPa": -1.6, "mean_bond_lengths_A": {"Mg–O": 1.954, "Zn–O": 1.967}, "band_gap_eV": {"HSE06": 2.749, "HSE06 with spin–orbit coupling": 2.742}, "HSE06_valleys_above_conduction_edge_eV": {"Γ": [0.0], "U": [4.66, 4.71, 4.66], "M": [5.22, 5.35, 5.22], "K": [6.55]}, "r2SCAN_splitting_of_top_two_valence_bands_by_strain_and_the_cells_low_symmetry_eV": 0.074, "structure_before_relaxing": {"cell_A": [[10.362, 0.0, 0.0], [0.0, 6.364, 0.0], [0.0, -3.182, 5.628]], "symbols": ["Mg", "O", "Zn", "O", "Zn", "O", "Mg", "O", "Zn", "O", "Zn", "O", "Zn", "O", "Zn", "O", "Zn", "O", "Zn", "O", "Zn", "O", "Zn", "O", "Zn", "O", "Zn", "O", "Zn", "O", "Zn", "O"], "positions_A": [[1.295, 0.0, 1.876], [3.238, 0.0, 1.876], [3.886, 1.591, 0.938], [0.648, 1.591, 0.938], [1.295, -1.591, 4.69], [3.238, -1.591, 4.69], [3.886, 0.0, 3.752], [0.648, 0.0, 3.752], [1.295, 3.182, 1.876], [3.238, 3.182, 1.876], [3.886, 4.773, 0.938], [0.648, 4.773, 0.938], [1.295, 1.591, 4.69], [3.238, 1.591, 4.69], [3.886, 3.182, 3.752], [0.648, 3.182, 3.752], [6.476, 0.0, 1.876], [8.419, 0.0, 1.876], [9.067, 1.591, 0.938], [5.829, 1.591, 0.938], [6.476, -1.591, 4.69], [8.419, -1.591, 4.69], [9.067, 0.0, 3.752], [5.829, 0.0, 3.752], [6.476, 3.182, 1.876], [8.419, 3.182, 1.876], [9.067, 4.773, 0.938], [5.829, 4.773, 0.938], [6.476, 1.591, 4.69], [8.419, 1.591, 4.69], [9.067, 3.182, 3.752], [5.829, 3.182, 3.752]]}, "structure_after_relaxing": {"cell_A": [[10.362, 0.0, 0.0], [0.0, 6.364, 0.0], [0.0, -3.182, 5.664]], "symbols": ["Mg", "O", "Zn", "O", "Zn", "O", "Mg", "O", "Zn", "O", "Zn", "O", "Zn", "O", "Zn", "O", "Zn", "O", "Zn", "O", "Zn", "O", "Zn", "O", "Zn", "O", "Zn", "O", "Zn", "O", "Zn", "O"], "positions_A": [[1.27, 0.003, 1.882], [3.23, -0.0, 1.922], [3.868, 1.575, 0.94], [0.662, 1.588, 0.926], [1.281, -1.587, 4.731], [3.256, -1.583, 4.738], [3.872, -0.003, 3.77], [0.676, 0.001, 3.745], [1.282, 3.184, 1.885], [3.257, 3.182, 1.907], [3.867, 4.789, 0.939], [0.662, 4.78, 0.927], [1.281, 1.589, 4.732], [3.256, 1.579, 4.737], [3.862, 3.18, 3.779], [0.665, 3.183, 3.754], [6.477, 0.001, 1.903], [8.45, -0.001, 1.908], [9.053, 1.597, 0.931], [5.844, 1.587, 0.926], [6.463, -1.587, 4.725], [8.433, -1.593, 4.735], [9.066, -0.002, 3.776], [5.83, 0.001, 3.757], [6.454, 3.184, 1.895], [8.427, 3.181, 1.907], [9.053, 4.764, 0.932], [5.843, 4.78, 0.926], [6.463, 1.589, 4.726], [8.434, 1.589, 4.736], [9.055, 3.179, 3.765], [5.839, 3.183, 3.758]]}}, "second_layer": {"material": "ZnO", "cell": "four atoms", "unstrained_a_by_Vegards_law_A": 3.228, "mean_strain_in_plane_percent": -1.03, "strain_along_growth_axis_percent": 1.32, "mean_tensile_stress_in_plane_GPa": -1.8, "mean_bond_lengths_A": {"Zn–O": 1.965}, "band_gap_eV": {"HSE06": 2.481, "HSE06 with spin–orbit coupling": 2.475}, "HSE06_valleys_above_conduction_edge_eV": {"Γ": [0.0], "U": [4.81, 4.86, 4.81], "M": [5.31, 5.43, 5.31], "K": [6.89]}, "r2SCAN_splitting_of_top_two_valence_bands_eV": 0.074, "structure_before_relaxing": {"cell_A": [[5.181, 0.0, 0.0], [0.0, 3.182, 0.0], [0.0, -1.591, 2.813]], "symbols": ["Zn", "O", "Zn", "O"], "positions_A": [[1.295, 0.0, 1.875], [3.238, 0.0, 1.875], [3.886, 1.591, 0.938], [0.648, 1.591, 0.938]]}, "structure_after_relaxing": {"cell_A": [[5.181, 0.0, 0.0], [0.0, 3.182, 0.0], [0.0, -1.591, 2.832]], "symbols": ["Zn", "O", "Zn", "O"], "positions_A": [[1.282, 0.001, 1.894], [3.251, -0.001, 1.909], [3.872, 1.59, 0.938], [0.661, 1.592, 0.923]]}}, "superlattice_before_relaxing": {"cell_A": [[10.362, 0.0, 0.0], [0.0, 6.364, 0.0], [0.0, 0.0, 22.658]], "symbols": ["Mg", "O", "Zn", "O", "Zn", "O", "Mg", "O", "Zn", "O", "Zn", "O", "Zn", "O", "Zn", "O", "Zn", "O", "Zn", "O", "Zn", "O", "Zn", "O", "Zn", "O", "Zn", "O", "Zn", "O", "Zn", "O", "Mg", "O", "Zn", "O", "Zn", "O", "Mg", "O", "Zn", "O", "Zn", "O", "Zn", "O", "Zn", "O", "Zn", "O", "Zn", "O", "Zn", "O", "Zn", "O", "Zn", "O", "Zn", "O", "Zn", "O", "Zn", "O", "Zn", "O", "Zn", "O", "Zn", "O", "Zn", "O", "Zn", "O", "Zn", "O", "Zn", "O", "Zn", "O", "Zn", "O", "Zn", "O", "Zn", "O", "Zn", "O", "Zn", "O", "Zn", "O", "Zn", "O", "Zn", "O", "Zn", "O", "Zn", "O", "Zn", "O", "Zn", "O", "Zn", "O", "Zn", "O", "Zn", "O", "Zn", "O", "Zn", "O", "Zn", "O", "Zn", "O", "Zn", "O", "Zn", "O", "Zn", "O", "Zn", "O", "Zn", "O"], "positions_A": [[1.27, 0.003, 1.882], [3.23, 6.364, 1.922], [3.868, 1.575, 0.94], [0.662, 1.588, 0.926], [1.281, 4.777, 4.731], [3.256, 4.781, 4.738], [3.872, 6.361, 3.77], [0.676, 0.001, 3.745], [1.282, 3.184, 1.885], [3.257, 3.182, 1.907], [3.867, 4.789, 0.939], [0.662, 4.78, 0.927], [1.281, 1.589, 4.732], [3.256, 1.579, 4.737], [3.862, 3.18, 3.779], [0.665, 3.183, 3.754], [6.477, 0.001, 1.903], [8.45, 6.363, 1.908], [9.053, 1.597, 0.931], [5.844, 1.587, 0.926], [6.463, 4.777, 4.725], [8.433, 4.771, 4.735], [9.066, 6.362, 3.776], [5.83, 0.001, 3.757], [6.454, 3.184, 1.895], [8.427, 3.181, 1.907], [9.053, 4.764, 0.932], [5.843, 4.78, 0.926], [6.463, 1.589, 4.726], [8.434, 1.589, 4.736], [9.055, 3.179, 3.765], [5.839, 3.183, 3.758], [1.27, 3.185, 7.546], [3.23, 3.182, 7.586], [3.868, 4.757, 6.604], [0.662, 4.77, 6.59], [1.281, 1.595, 10.395], [3.256, 1.599, 10.402], [3.872, 3.179, 9.434], [0.676, 3.183, 9.408], [1.282, 0.002, 7.549], [3.257, 0.0, 7.571], [3.867, 1.607, 6.603], [0.662, 1.598, 6.591], [1.281, 4.771, 10.396], [3.256, 4.761, 10.401], [3.862, 6.362, 9.443], [0.665, 0.001, 9.418], [6.477, 3.183, 7.567], [8.45, 3.181, 7.572], [9.053, 4.779, 6.595], [5.844, 4.769, 6.59], [6.463, 1.595, 10.389], [8.433, 1.589, 10.399], [9.066, 3.18, 9.439], [5.83, 3.183, 9.421], [6.454, 0.002, 7.559], [8.427, 6.363, 7.57], [9.053, 1.582, 6.596], [5.843, 1.598, 6.59], [6.463, 4.771, 10.39], [8.434, 4.771, 10.4], [9.055, 6.361, 9.429], [5.839, 0.001, 9.422], [1.282, 0.001, 13.222], [3.251, 6.363, 13.237], [3.872, 1.59, 12.266], [0.661, 1.592, 12.251], [1.282, 4.774, 16.055], [3.251, 4.772, 16.069], [3.872, 6.363, 15.098], [0.661, 0.001, 15.084], [1.282, 3.183, 18.887], [3.251, 3.181, 18.902], [3.872, 4.772, 17.931], [0.661, 4.774, 17.916], [1.282, 1.592, 21.72], [3.251, 1.59, 21.734], [3.872, 3.181, 20.763], [0.661, 3.183, 20.749], [1.282, 3.183, 13.222], [3.251, 3.181, 13.237], [3.872, 4.772, 12.266], [0.661, 4.774, 12.251], [1.282, 1.592, 16.055], [3.251, 1.59, 16.069], [3.872, 3.181, 15.098], [0.661, 3.183, 15.084], [1.282, 0.001, 18.887], [3.251, 6.363, 18.902], [3.872, 1.59, 17.931], [0.661, 1.592, 17.916], [1.282, 4.774, 21.72], [3.251, 4.772, 21.734], [3.872, 6.363, 20.763], [0.661, 0.001, 20.749], [6.463, 0.001, 13.222], [8.432, 6.363, 13.237], [9.054, 1.59, 12.266], [5.842, 1.592, 12.251], [6.463, 4.774, 16.055], [8.432, 4.772, 16.069], [9.054, 6.363, 15.098], [5.842, 0.001, 15.084], [6.463, 3.183, 18.887], [8.432, 3.181, 18.902], [9.054, 4.772, 17.931], [5.842, 4.774, 17.916], [6.463, 1.592, 21.72], [8.432, 1.59, 21.734], [9.054, 3.181, 20.763], [5.842, 3.183, 20.749], [6.463, 3.183, 13.222], [8.432, 3.181, 13.237], [9.054, 4.772, 12.266], [5.842, 4.774, 12.251], [6.463, 1.592, 16.055], [8.432, 1.59, 16.069], [9.054, 3.181, 15.098], [5.842, 3.183, 15.084], [6.463, 0.001, 18.887], [8.432, 6.363, 18.902], [9.054, 1.59, 17.931], [5.842, 1.592, 17.916], [6.463, 4.774, 21.72], [8.432, 4.772, 21.734], [9.054, 6.363, 20.763], [5.842, 0.001, 20.749]]}, "superlattice_after_relaxing": {"cell_A": [[10.362, 0.0, 0.0], [0.0, 6.364, 0.0], [0.0, 0.0, 22.658]], "symbols": ["Mg", "O", "Zn", "O", "Zn", "O", "Mg", "O", "Zn", "O", "Zn", "O", "Zn", "O", "Zn", "O", "Zn", "O", "Zn", "O", "Zn", "O", "Zn", "O", "Zn", "O", "Zn", "O", "Zn", "O", "Zn", "O", "Mg", "O", "Zn", "O", "Zn", "O", "Mg", "O", "Zn", "O", "Zn", "O", "Zn", "O", "Zn", "O", "Zn", "O", "Zn", "O", "Zn", "O", "Zn", "O", "Zn", "O", "Zn", "O", "Zn", "O", "Zn", "O", "Zn", "O", "Zn", "O", "Zn", "O", "Zn", "O", "Zn", "O", "Zn", "O", "Zn", "O", "Zn", "O", "Zn", "O", "Zn", "O", "Zn", "O", "Zn", "O", "Zn", "O", "Zn", "O", "Zn", "O", "Zn", "O", "Zn", "O", "Zn", "O", "Zn", "O", "Zn", "O", "Zn", "O", "Zn", "O", "Zn", "O", "Zn", "O", "Zn", "O", "Zn", "O", "Zn", "O", "Zn", "O", "Zn", "O", "Zn", "O", "Zn", "O", "Zn", "O"], "positions_A": [[1.274, 0.002, 1.885], [3.231, 6.364, 1.924], [3.87, 1.576, 0.941], [0.665, 1.585, 0.931], [1.283, 4.778, 4.735], [3.258, 4.783, 4.735], [3.871, 6.363, 3.769], [0.681, 0.001, 3.745], [1.282, 3.184, 1.887], [3.257, 3.182, 1.907], [3.869, 4.788, 0.941], [0.665, 4.782, 0.931], [1.283, 1.588, 4.735], [3.258, 1.578, 4.735], [3.862, 3.18, 3.78], [0.668, 3.183, 3.757], [6.477, 0.001, 1.91], [8.451, 6.363, 1.905], [9.055, 1.598, 0.928], [5.844, 1.587, 0.933], [6.464, 4.778, 4.73], [8.435, 4.772, 4.732], [9.07, 6.362, 3.771], [5.826, 0.001, 3.762], [6.455, 3.184, 1.902], [8.429, 3.181, 1.904], [9.055, 4.764, 0.928], [5.844, 4.78, 0.933], [6.464, 1.588, 4.73], [8.435, 1.589, 4.732], [9.057, 3.18, 3.762], [5.84, 3.183, 3.764], [1.274, 3.184, 7.549], [3.23, 3.182, 7.584], [3.869, 4.757, 6.601], [0.665, 4.767, 6.594], [1.284, 1.593, 10.397], [3.258, 1.602, 10.394], [3.871, 3.18, 9.428], [0.681, 3.183, 9.409], [1.283, 0.002, 7.549], [3.258, 0.0, 7.568], [3.869, 1.608, 6.601], [0.665, 1.6, 6.594], [1.284, 4.772, 10.398], [3.257, 4.759, 10.394], [3.862, 6.362, 9.441], [0.667, 0.0, 9.419], [6.478, 3.183, 7.57], [8.451, 3.181, 7.568], [9.056, 4.779, 6.591], [5.845, 4.769, 6.594], [6.464, 1.597, 10.39], [8.436, 1.59, 10.395], [9.07, 3.18, 9.435], [5.827, 3.183, 9.421], [6.455, 0.001, 7.563], [8.429, 6.363, 7.566], [9.056, 1.583, 6.592], [5.844, 1.597, 6.594], [6.464, 4.77, 10.39], [8.436, 4.771, 10.396], [9.057, 6.362, 9.425], [5.84, 0.001, 9.426], [1.281, 0.001, 13.227], [3.25, 6.363, 13.231], [3.87, 1.588, 12.258], [0.66, 1.592, 12.254], [1.28, 4.774, 16.059], [3.25, 4.772, 16.065], [3.871, 6.363, 15.093], [0.66, 0.001, 15.088], [1.28, 3.183, 18.892], [3.251, 3.181, 18.899], [3.87, 4.772, 17.926], [0.659, 4.774, 17.921], [1.28, 1.594, 21.726], [3.251, 1.59, 21.735], [3.871, 3.181, 20.762], [0.659, 3.183, 20.752], [1.281, 3.183, 13.226], [3.251, 3.181, 13.23], [3.87, 4.774, 12.258], [0.66, 4.774, 12.255], [1.28, 1.592, 16.059], [3.25, 1.59, 16.065], [3.871, 3.181, 15.092], [0.66, 3.183, 15.088], [1.28, 0.001, 18.893], [3.25, 6.363, 18.898], [3.87, 1.59, 17.926], [0.659, 1.591, 17.921], [1.28, 4.772, 21.725], [3.251, 4.773, 21.734], [3.87, 6.363, 20.76], [0.66, 0.001, 20.755], [6.461, 0.001, 13.225], [8.431, 6.363, 13.23], [9.052, 1.59, 12.26], [5.842, 1.592, 12.252], [6.461, 4.774, 16.059], [8.431, 4.772, 16.064], [9.051, 6.363, 15.092], [5.841, 0.001, 15.087], [6.46, 3.183, 18.893], [8.43, 3.181, 18.896], [9.051, 4.772, 17.925], [5.84, 4.774, 17.921], [6.46, 1.592, 21.727], [8.431, 1.59, 21.729], [9.051, 3.181, 20.757], [5.841, 3.183, 20.756], [6.461, 3.183, 13.226], [8.431, 3.181, 13.23], [9.052, 4.772, 12.26], [5.842, 4.774, 12.252], [6.461, 1.592, 16.059], [8.431, 1.59, 16.064], [9.052, 3.181, 15.092], [5.841, 3.183, 15.087], [6.461, 0.001, 18.893], [8.431, 6.363, 18.897], [9.051, 1.59, 17.925], [5.84, 1.592, 17.921], [6.46, 4.774, 21.728], [8.431, 4.772, 21.729], [9.052, 6.363, 20.758], [5.84, 0.001, 20.755]]}, "run_times": ["r²SCAN+rVV10 relaxation of a strained layer in VASP, 2 runs (4 to 32 atoms): 139 to 1,848 s each on 16 vCPUs (AMD EPYC).", "r²SCAN and HSE06 levels of a strained layer in VASP, 2 runs (4 to 32 atoms): 332 to 4,360 s each on 16 vCPUs (AMD EPYC).", "r²SCAN levels of a strained layer, without and with spin–orbit coupling, in VASP, 2 runs (4 to 32 atoms): 54 to 1,168 s each on 16 vCPUs (AMD EPYC, Intel Xeon).", "r²SCAN relaxation of the superlattice in VASP (128 atoms): 948 s on 60 vCPUs (Intel Xeon)."]}